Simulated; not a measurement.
{"material": "amorphous Ge₂₃Si₅Te₆₂Se₁₀", "family": "infrared chalcogenide glasses", "design": {"base": "Te", "second": "Se", "second_percent": 10, "third": "Ge", "third_percent": 23, "fourth": "Si", "fourth_percent": 5}, "nominal_atomic_percent": {"Ge": 23.0, "Se": 10.0, "Si": 5.0, "Te": 62.0}, "method": "One cell of this glass, which learned potentials quenched from the melt and DFT then relaxed. One cell's values scatter about the glass's. The melts were cooled under a load, which was chosen to bring six trial glasses near their measured densities. So fast a quench leaves more disorder than a real glass has, and the composition may really crystallise or unmix. VASP then calculated the cells in r²SCAN+rVV10 at one k-point, without spin. A cell counts as relaxed if no force is over 0.15 eV/Å. A learned potential proposes how the ions follow a strain or a field, and directions in which it slides are pinned. That can leave one cell's modulus a fifth too high. The moduli are Voigt's averages, an upper bound. Neighbours are counted within 0.4 Å of the sum of their covalent radii but not across four-membered rings, and their means are over the atoms. The mean bond length averages each kind of bond's median. The formation energy is from the elements' crystals and molecules, whose runs had their own cutoff and k-meshes, with no correction. The electrons' responses are plain r²SCAN's. The spectrum is of independent electrons on a finer mesh, with the empty bands raised by HSE06's shift. Tauc's line is fitted where α is 100,000 to 400,000 per cm. The index is at 1550 nm, from that spectrum alone. The index leaves out the defects' absorption, below the Tauc gap or under 0.25 eV in r²SCAN. A nearly gapless cell's index can be a fifth from the others'.", "check_against_measurements": {"summary": "Against measurements on chalcogenide films and glasses, this method's mean error, and its root-mean-square error in a change, were: density 3% low and 4% (32 cases, and 1 with no value); Young's modulus 14% low and 20% (32 cases); index 7% high and 11% (18 cases); dielectric constant κ 4% high and 24% (8 cases, and 2 with no value); Tauc gap 22% low and 29% (27 cases). Over amorphous materials of all sorts, they were 1% high and 2% for 50 bond lengths, and 1% high and 13% for 53 coordination numbers. Between like materials the Tauc gap did no better than predicting no change. There were too few cases to judge dielectric constant κ. No formation energy or thermal conductivity was compared.", "properties": {"density": {"bar": "met", "least_change_taken_as_resolved": "10%"}, "Young's modulus": {"bar": "missed, with an error in a change of 20%, against a bar of 13% and 44% for predicting no change", "least_change_taken_as_resolved": "22%"}, "refractive index": {"bar": "missed, with an error in a change of 11%, against a bar of 3.5% and 22% for predicting no change", "least_change_taken_as_resolved": "13%"}, "mean bond length": {"bar": "missed, with an error in a change of 2.7% among films, against a bar of 2% and 22% for predicting no change", "least_change_taken_as_resolved": "4%"}, "mean coordination number": {"bar": "missed, with an error in a change of 13% (15% among films), against a bar of 10% and 69% for predicting no change", "least_change_taken_as_resolved": "17%"}}, "failed": {"Tauc gap, between like materials": "an error in a change of 29%, against a bar of 9% and 24% for predicting no change"}}, "atoms_in_the_cell": {"Ge": 23, "Se": 10, "Si": 5, "Te": 62}, "density_g_per_cm3": 5.134, "youngs_modulus_gpa": 21.112, "mean_coordination": 2.56, "mean_bond_length_angstrom": 2.61, "formation_energy_ev_per_atom": 0.007, "static_dielectric_constant": 21.178, "refractive_index": 4.036, "tauc_gap_ev": 0.711, "bulk_modulus_gpa": 14.478, "shear_modulus_gpa": 8.398, "electronic_dielectric_constant": 12.659, "hse06_gap_between_levels_at_gamma_ev": 0.993, "failures": [], "structure_from_the_learned_potential": {"cubic_cell_side_angstrom": 14.843, "positions_angstrom": {"Ge": [[5.375, 9.299, 13.526], [1.457, 1.557, 7.469], [10.045, 4.156, 5.035], [2.205, 13.866, 4.874], [13.319, 5.77, 8.237], [7.866, 8.398, 4.548], [10.972, 11.506, 11.475], [1.275, 10.115, 5.29], [13.521, 3.751, 0.274], [13.28, 12.103, 5.686], [5.529, 7.559, 1.892], [9.666, 11.328, 6.24], [14.471, 1.2, 13.678], [10.338, 14.791, 4.422], [1.682, 3.101, 3.001], [7.465, 12.516, 12.841], [1.679, 8.212, 1.73], [11.091, 7.805, 6.391], [1.947, 12.314, 8.403], [9.391, 13.963, 0.66], [13.764, 10.041, 14.205], [7.701, 6.55, 1.226], [13.858, 2.777, 10.109]], "Se": [[0.486, 3.426, 13.575], [12.519, 12.125, 9.57], [1.907, 6.056, 11.288], [0.615, 7.164, 7.764], [1.328, 12.905, 10.814], [9.206, 7.139, 2.977], [8.708, 7.536, 6.582], [13.567, 5.047, 10.708], [5.417, 6.893, 13.111], [12.925, 1.471, 0.63]], "Si": [[3.067, 4.296, 10.405], [2.345, 0.267, 1.53], [7.577, 6.592, 12.451], [2.298, 6.975, 9.212], [14.181, 11.914, 11.08]], "Te": [[11.488, 9.992, 4.911], [3.331, 9.259, 9.751], [2.171, 10.647, 0.925], [2.755, 4.174, 5.073], [12.327, 5.996, 5.063], [5.423, 7.49, 4.478], [7.063, 14.7, 1.662], [14.746, 7.307, 14.836], [14.437, 4.581, 2.604], [7.435, 12.642, 8.924], [3.958, 13.595, 2.632], [14.647, 9.397, 11.176], [0.171, 3.515, 6.382], [5.731, 3.384, 3.328], [3.661, 11.108, 5.693], [4.579, 14.34, 11.31], [6.256, 1.636, 11.217], [9.905, 3.826, 8.619], [10.855, 4.478, 11.766], [11.89, 2.056, 4.417], [11.657, 5.453, 14.325], [11.775, 7.937, 8.832], [7.878, 7.382, 10.071], [4.874, 9.349, 7.48], [13.084, 0.764, 11.51], [12.888, 12.6, 13.176], [6.521, 10.529, 11.462], [4.01, 5.313, 8.309], [6.955, 4.363, 5.567], [11.842, 9.977, 1.299], [12.755, 7.447, 1.986], [12.698, 2.226, 7.854], [3.391, 6.386, 1.061], [7.643, 11.055, 4.603], [8.199, 4.134, 12.724], [0.378, 11.856, 3.593], [7.357, 4.853, 9.175], [7.735, 14.837, 4.452], [2.79, 9.707, 13.253], [4.294, 14.046, 8.297], [14.565, 10.39, 7.387], [5.445, 13.579, 14.07], [1.669, 2.121, 10.108], [7.384, 3.924, 0.986], [1.249, 7.731, 4.263], [8.79, 14.126, 11.219], [11.227, 13.364, 2.445], [8.372, 2.133, 6.75], [0.565, 0.703, 3.355], [9.214, 10.568, 8.701], [0.223, 14.108, 7.274], [12.147, 8.903, 12.239], [9.152, 11.561, 14.542], [8.993, 7.799, 14.126], [1.42, 14.181, 14.217], [9.983, 0.712, 13.583], [3.324, 2.568, 1.068], [10.017, 3.105, 2.5], [10.707, 13.691, 6.753], [4.508, 3.549, 12.301], [3.857, 1.358, 6.508], [5.976, 9.974, 1.155]]}}, "structure_relaxed_by_dft": {"cubic_cell_side_angstrom": 15.037, "positions_angstrom": {"Ge": [[5.661, 9.487, 13.83], [1.408, 1.808, 7.532], [10.047, 4.836, 4.49], [1.909, 14.043, 4.978], [13.602, 5.614, 8.591], [8.218, 8.357, 4.541], [10.961, 11.605, 11.538], [1.528, 10.373, 5.248], [13.937, 3.776, 0.097], [13.65, 12.008, 6.549], [5.656, 7.66, 1.909], [9.897, 11.349, 6.281], [14.765, 1.095, 13.757], [10.269, 14.941, 4.443], [1.765, 2.992, 2.923], [7.554, 12.878, 13.042], [1.765, 8.282, 1.918], [11.318, 7.652, 6.706], [1.399, 13.111, 8.313], [9.561, 14.136, 0.671], [13.732, 10.398, 14.469], [7.748, 6.478, 1.208], [14.121, 2.836, 10.34]], "Se": [[0.653, 3.29, 13.534], [12.557, 12.091, 9.586], [1.955, 6.304, 11.407], [0.411, 7.493, 8.085], [1.223, 12.957, 10.755], [9.452, 7.054, 2.908], [8.933, 7.518, 6.638], [13.752, 5.052, 11.052], [5.553, 7.057, 13.497], [13.298, 1.527, 0.555]], "Si": [[3.046, 4.516, 10.513], [2.162, 0.034, 1.584], [7.666, 6.584, 12.723], [2.284, 7.25, 9.315], [14.217, 11.986, 11.116]], "Te": [[12.033, 9.946, 5.516], [3.63, 9.363, 9.741], [2.559, 10.673, 1.241], [2.932, 4.054, 5.002], [12.476, 5.994, 5.119], [5.796, 7.382, 4.503], [7.409, 0.148, 1.734], [14.911, 7.699, 0.124], [0.109, 4.85, 2.206], [7.534, 12.803, 9.199], [3.73, 13.64, 2.936], [14.847, 9.556, 11.482], [0.335, 3.746, 6.209], [5.925, 3.231, 3.304], [4.044, 11.087, 5.371], [4.557, 14.541, 11.451], [5.761, 1.831, 10.55], [9.806, 4.081, 8.452], [10.89, 4.416, 12.067], [11.617, 2.124, 4.803], [11.913, 5.399, 14.54], [11.603, 7.281, 9.221], [7.847, 7.525, 10.389], [4.699, 9.064, 7.155], [13.367, 0.69, 11.567], [12.864, 12.823, 13.158], [6.68, 10.78, 11.709], [3.841, 5.46, 8.327], [6.843, 4.218, 5.704], [11.933, 10.43, 1.497], [12.856, 7.837, 1.952], [12.936, 2.704, 8.012], [3.456, 6.337, 1.4], [8.207, 10.999, 4.292], [8.223, 4.092, 12.886], [15.007, 12.08, 4.018], [7.282, 5.182, 9.113], [7.692, 14.542, 4.392], [3.048, 9.958, 13.694], [3.884, 14.053, 8.236], [0.677, 10.499, 7.763], [5.588, 14.316, 14.025], [1.758, 2.271, 10.177], [7.485, 3.861, 0.944], [1.15, 7.933, 4.456], [9.05, 14.262, 11.356], [11.426, 13.73, 2.456], [8.1, 2.199, 7.283], [0.405, 0.745, 3.389], [9.056, 10.602, 8.641], [14.627, 14.94, 7.585], [12.371, 8.991, 12.524], [9.179, 11.754, 14.734], [9.199, 7.685, 14.391], [1.26, 14.081, 14.473], [9.959, 0.753, 13.805], [3.355, 2.187, 1.013], [11.143, 3.409, 2.411], [10.791, 13.772, 6.714], [4.657, 3.698, 12.247], [3.691, 1.235, 6.448], [6.417, 10.067, 1.265]]}}, "run_times": ["melt and quench on a learned NEP in LAMMPS, and an anneal on PET-MAD-S 1.6, 6 runs (100 atoms): 1,268 to 1,319 s each on 4 vCPUs (AMD EPYC).", "r²SCAN+rVV10 relaxation in VASP, 6 runs (100 atoms): 1,174 to 2,327 s each on 16 vCPUs (AMD EPYC, Intel Xeon).", "r²SCAN response to a field in VASP, 4 runs (100 atoms): 1,383 to 4,339 s each on 16 vCPUs (AMD EPYC, Intel Xeon).", "r²SCAN+rVV10 force constants in VASP, 4 runs (100 atoms): 738 to 1,265 s each on 16 vCPUs (AMD EPYC).", "r²SCAN+rVV10 elastic constants in VASP, 6 runs (100 atoms): 805 to 2,153 s each on 16 vCPUs (AMD EPYC, Intel Xeon).", "HSE06 levels in VASP, 4 runs (100 atoms): 195 to 296 s each on 16 vCPUs (AMD EPYC, Intel Xeon).", "r²SCAN optical spectrum in VASP, 4 runs (100 atoms): 422 to 807 s each on 16 vCPUs (AMD EPYC, Intel Xeon)."]}